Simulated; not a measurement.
{"formula": "CdIn4As4Se", "space_group": "R3m", "property": "point defect", "of": {"defect": "Se on As's site", "site": ["As", "3a", 0, 0, 0.049]}, "method": {"name": "HSE06 supercell at one k-point, with the atoms held where r²SCAN+rVV10 left them after a search in PBEsol, and corrected for its size", "program": "VASP 6.6.1, with our DFT code for the band gap and the permittivities, and pydefect 0.10.1 for the correction"}, "notes": ["A shallow level's depth isn't the hybrid's own, since the model takes its mass and permittivity from the study in r²SCAN."], "caution": "Some of these results are doubtful; see the notes after them.", "values": {"host_band_gap_eV": 0.43, "stable_charges": [1, 0], "transition_levels": [{"charges": "+1/0", "above_valence_band_eV": 0.43, "below_conduction_band_eV": 0.0, "kind": "shallow donor"}]}, "structure": {"cell": {"a": 4.299, "c": 52.852}, "sites": [["Cd", "3a", 0, 0, 0], ["In", "3a", 0, 0, 0.1983], ["In", "3a", 0, 0, 0.3986], ["In", "3a", 0, 0, 0.5978], ["In", "3a", 0, 0, 0.7984], ["As", "3a", 0, 0, 0.049], ["As", "3a", 0, 0, 0.2484], ["As", "3a", 0, 0, 0.4488], ["As", "3a", 0, 0, 0.8486], ["Se", "3a", 0, 0, 0.6474]], "relaxed_in": "r²SCAN+rVV10", "starting_structure": "a calculated one, made by putting other elements into a structure from the Materials Project or the Crystallography Open Database and relaxing it with the learned potential PET-OMat"}, "ground_state": {"method": "r²SCAN+rVV10", "program": "our DFT code", "energy_above_hull_meV_per_atom": 8, "magnetic_order": "none"}, "notes_on_the_results": {"notes": ["Charges from +1 to −1 were calculated, in a supercell of 70 atoms whose images lie 11.4 Å apart. There, at one mean-value k-point, away from Γ, VASP relaxed twelve defect structures with PBEsol, and then, with r²SCAN+rVV10, the best at each charge that the defect held. A relaxation stops, often at its first step in the second functional, once it is predicted to gain under 4 meV more in the first or 8 meV in the second, and that gain is counted. One that runs out of steps may have up to 50 meV left. The size correction (after Kumagai and Oba) uses a static permittivity of 12.9 to 13.0 by axis, from our DFT code's perturbation theory with r²SCAN. That functional gives this crystal a direct gap of only 0.16 eV, so the permittivity is a rough one, from a coarse k-mesh that avoids the points of high symmetry. Of three sites it is on the one that is lowest at a charge of +1, by 0.15 and 0.46 eV in PBEsol. Its other charges were started only there, and on another site its levels may differ. Of the four sites that As has, only three were calculated.", "VASP then ran HSE06 on two of the defect's structures and on the perfect cell, with the atoms held. Those are the states that were stable in r²SCAN or might become so, and the hybrid hasn't tested any other charge. The valence-band top is the perfect cell's highest level, moved by r²SCAN's step from its k-point to the true top, and the gap of 0.4 eV is HSE06's by our DFT code.", "As the Fermi level rises through the gap, the defect's charge goes from +1 to 0. (+1/0) is shallow: no deeper state of its electron was found, and a hydrogen-like model with a calculated band mass of 0.054 free-electron masses binds it by under 0.01 eV. No negative state was found to be stable in the gap.", "Counting from the valence-band top, the study from r²SCAN+rVV10's energies, in the same gap, has (+1/0) shallow, under 0.01 eV from the conduction-band bottom by a hydrogen-like model.", "At a charge of +1, it has 1 Cd at 2.68 Å and 3 In at 2.73 Å, where As had 1 Cd at 2.59 Å and 3 In at 2.63 Å.", "In HSE06 some of the charge is in a band at a charge of 0, so that state is left out.", "At a charge of −1 the extra electrons spread widely from each of the search's usual starting structures that settled in PBEsol, whose conduction band lies too low. So four distorted starting structures were relaxed again at a k-point where that band lies 0.36 eV higher. None gave a settled structure with those electrons localised in the gap. A DX centre isn't ruled out.", "These further numbers aren't settled. A state at a charge of 0 isn't counted, since some of the charge is in a band. If it is counted, then by HSE06's own states, at +1 and 0, (+1/0) lies 1.23 eV inside the conduction band. The energy of so spread an electron depends on the cell. At its one k-point, the perfect crystal's lowest empty level lies 1.43 eV above the conduction-band bottom, and the electron gains up to 0.07 eV by exchange with itself.", "With so narrow a gap in r²SCAN the bands are far from parabolic, so the band mass is rough, and so is a shallow level's depth. Only the nearest neighbours are listed, so longer bonds may be left out.", "The remaining notes are on the crystal's structure and ground state.", "In r²SCAN+rVV10, a gap as narrow as this crystal's is often half the real one, or less."], "on_the_method": {"known_error": "This sort of defect wasn't checked systematically, but donors' levels deeper than 0.1 eV were 0.3 eV from measured ones on average, and anion vacancies' 0.5 eV."}}, "run_times": {"this_property": ["Our DFT code, r²SCAN single point, 2 runs (10 atoms): 9 s (49 k-points) and 22 s (169 k-points) on 4 vCPUs (AMD EPYC).", "Our DFT code, r²SCAN single point with band energies, 3 runs (10 atoms, 100 k-points): from 14 s (bands at 8 k-points) to 24 s (bands at 55 k-points) on 4 vCPUs (AMD EPYC), summing to 55 s.", "Our DFT code, HSE06 single point (10 atoms, 64 k-points): 96 s on 16 vCPUs (Intel Xeon).", "Our DFT code, HSE06 single point with band energies (10 atoms, 64 k-points, bands at 3 k-points): 1.9 min on 16 vCPUs (Intel Xeon 6975P-C).", "Our DFT code, r²SCAN single point with band energies (10 atoms, 100 k-points, bands at 4 k-points): 31 s on 4 vCPUs (Intel Xeon Platinum 8124M).", "Our DFT code, r²SCAN DFPT permittivity and Born charges with their ground state (10 atoms, 25 k-points): 6.9 min on 4 vCPUs (AMD EPYC).", "Our DFT code, r²SCAN DFPT Γ-point phonons with their ground state (10 atoms, 25 k-points): 43 min on 4 vCPUs (Intel Xeon Platinum 8488C).", "pydefect, finite-size charge corrections, 12 runs: 2 to 3 s each on 4 vCPUs (AMD EPYC), summing to 30 s.", "Its runs, timed or not, include those on the perfect crystal, and the semilocal search for the defect's structures."]}}